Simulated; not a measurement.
{"formula": "PtAu(SO4)2", "space_group": "C2/m", "property": "magnetic ground state among collinear orders", "method": {"name": "r²SCAN", "program": "dft", "known_error": "On insulators without a U in our tests, it told rightly whether a magnet has a net moment or is an antiferromagnet in 124 of 135, missed measured ordered moments by 0.4 μB on average, and gave an order to 9 of 22 that really have none. Its competing phases and elements may have used any of our builds. Put on one zero, their energies agreed within 0.13 meV per atom in nine of ten, but about one magnetic run in fifty ended in another state."}, "notes": ["The moments are spins alone, and a site's is that within a sphere whose radius is about 0.4 of its atom's shortest bond.", "A label such as O2 counts that element's sites, in the structure's order.", "The values with spin–orbit coupling rest on a further run, with no atom moved and the spins started along c. All the others leave it out.", "With spin–orbit coupling a gap in r²SCAN is usually too narrow, so it needn't be nearer the real one than the gap without.", "The magnetic orders were compared without spin–orbit coupling, which is strong on Pt, and can change which is lowest."], "caution": "Some of these results are doubtful; see the notes after them.", "values": {"magnetic_order": "antiferromagnetic", "kind_of_order_is_decided_in_this_method": true, "net_moment_μB_per_formula_unit": 0.0, "site_moments_μB": {"Pt": [0.53, -0.53], "O2": [0.05, -0.05]}, "with_spin_orbit": {"sizes_of_spin_moments_μB": {"Pt": 0.51}}, "without_it_on_the_same_k_points": {"sizes_of_spin_moments_μB": {"Pt": 0.53}}, "list_of_orders": [{"order": "the ground state's order (spins opposed in all of the Pt–Pt pairs at 5.06 Å and all at 8.22 Å)", "energy_meV_per_magnetic_atom": -10.8}, {"order": "spins opposed in all of the Pt–Pt pairs at 5.06 Å and none at 8.22 Å", "energy_meV_per_magnetic_atom": -10.5}, {"order": "spins opposed in half of the Pt–Pt pairs at 5.06 Å and all at 8.22 Å", "energy_meV_per_magnetic_atom": -6.4}, {"order": "spins opposed in half of the Pt–Pt pairs at 5.06 Å and none at 8.22 Å", "energy_meV_per_magnetic_atom": -6.2}, {"order": "parallel spins", "energy_meV_per_magnetic_atom": 0}]}, "structure": {"cell": {"a": 8.718, "b": 5.131, "c": 8.217, "beta": 105.29}, "sites": [["Pt", "2a", 0, 0, 0], ["Au", "2c", 0, 0, 0.5], ["S", "4i", 0.3305, 0, 0.7973], ["O", "4i", 0.2368, 0, 0.6201], ["O", "4i", 0.2453, 0, 0.9262], ["O", "8j", 0.0625, 0.2645, 0.1878]], "relaxed_in": "r²SCAN", "starting_structure": "a calculated one from the Alexandria database"}, "ground_state": {"method": "r²SCAN", "program": "dft", "energy_above_hull_meV_per_atom": 83}, "notes_on_the_results": {"notes": ["By their coarse meshes of k-points, the list's energies can be several meV off.", "Spins are opposed in all of the Pt–Pt pairs at 5.06 Å and in none at 5.13 Å.", "This is the lowest state found from seven collinear starts. The list's distances and energies, per Pt, are from rougher runs with fewer k-points, on the structure relaxed from parallel spins. With the full k-points, and relaxed only where that promised a gain, this state lies 10.7 meV per Pt below parallel spins. Relaxing this order promised next to no gain, so its structure is the one to which the parallel start relaxed. The list leaves out further states, from −0.5 up.", "Without a U, the gap in r²SCAN of a compound with moments on an open d shell can be several times too narrow."]}}